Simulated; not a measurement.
{"material": "amorphous Zn₅₄Ge₃₀W₁₆ oxide", "nominal_atomic_percent": {"Ge": 11.45, "O": 61.83, "W": 6.11, "Zn": 20.61}, "how_its_cells_were_made": "The learned potential PET-MAD-S 1.6 cooled 6 melts of about 99 atoms (starting temperature 3000 to 3600 K) at 66 to 79 K/ps, with its pressure corrected to DFT's, to 45% of their starting temperature, and then to 300 K in a few ps. VASP, in r²SCAN+rVV10 without spin, then relaxed each glass's atoms and volume at 0 K. Springs kept the hot anions from pairing. So fast a quench leaves more disorder than a real glass has, and the composition may really crystallise or unmix.", "cell": "Number 5 of 6. One cell's values scatter about the glass's.", "atoms_in_the_cell": {"Ge": 12, "O": 63, "W": 6, "Zn": 21}, "structure": {"method": "A learned potential's quench, last relaxed in r²SCAN+rVV10 by our DFT code.", "cubic_cell_side_angstrom": 11.064, "positions_angstrom": {"Ge": [[9.18, 7.51, 1.71], [1.88, 4.26, 2.59], [7.38, 3.55, 3.34], [0.34, 0.04, 1.46], [4.96, 5.78, 10.19], [4.48, 10.65, 6.26], [10.35, 9.11, 10.32], [2.27, 7.25, 2.83], [3.72, 10.38, 9.38], [7.54, 10.36, 5.93], [0.95, 7.41, 5.85], [2.66, 4.75, 9.19]], "O": [[0.81, 2.17, 9.58], [1.35, 1.47, 1.38], [5.19, 7.18, 6.33], [1.19, 10.92, 4.58], [3.17, 8.67, 9.59], [9.83, 8.95, 0.95], [3.51, 8.54, 2.81], [8.39, 3.73, 9.03], [1.41, 8.0, 4.21], [8.97, 6.22, 8.23], [6.22, 3.82, 4.61], [2.79, 3.56, 7.92], [7.11, 1.52, 10.72], [9.92, 6.07, 0.99], [6.28, 4.53, 10.2], [10.4, 7.94, 6.19], [7.74, 0.41, 7.21], [6.46, 10.02, 10.03], [5.37, 6.39, 3.7], [3.1, 3.06, 2.95], [1.41, 4.47, 0.94], [0.98, 5.22, 9.28], [9.53, 7.52, 3.37], [5.91, 10.63, 5.29], [0.32, 0.99, 7.08], [7.48, 7.54, 1.2], [6.59, 10.63, 1.62], [1.25, 3.04, 5.37], [2.22, 0.09, 8.82], [7.24, 1.99, 2.67], [9.57, 0.84, 9.28], [8.51, 10.45, 4.46], [2.62, 5.65, 3.39], [6.91, 4.53, 1.92], [4.9, 1.79, 0.87], [9.77, 2.96, 0.72], [4.84, 6.86, 0.51], [9.94, 4.03, 6.52], [3.83, 6.11, 8.77], [9.95, 1.78, 4.89], [3.7, 4.44, 10.57], [6.52, 4.84, 7.26], [1.89, 7.31, 1.15], [4.18, 4.71, 5.64], [3.39, 9.65, 5.3], [9.01, 4.08, 3.78], [7.84, 8.7, 6.45], [1.42, 9.92, 2.19], [6.45, 6.76, 9.34], [0.9, 5.67, 6.14], [8.74, 8.94, 9.5], [0.22, 10.63, 10.82], [4.53, 9.77, 7.78], [0.2, 7.66, 9.96], [2.11, 7.97, 7.02], [4.71, 0.84, 9.36], [7.55, 6.11, 5.25], [3.62, 0.3, 3.17], [3.67, 1.16, 6.4], [10.01, 0.28, 2.44], [10.97, 9.76, 8.59], [0.27, 4.14, 3.3], [4.11, 10.33, 0.18]], "W": [[5.86, 0.27, 0.18], [0.3, 0.63, 8.8], [7.48, 5.2, 8.67], [5.79, 5.84, 5.35], [10.51, 3.41, 4.96], [2.61, 10.04, 3.66]], "Zn": [[0.53, 2.88, 0.25], [8.85, 2.34, 10.3], [10.74, 5.3, 7.79], [7.95, 10.75, 8.9], [8.04, 0.29, 2.77], [6.26, 3.19, 0.63], [0.61, 6.17, 0.09], [1.42, 8.46, 8.71], [3.69, 1.95, 8.28], [1.8, 1.23, 5.86], [10.35, 10.94, 4.35], [9.77, 4.41, 1.91], [9.22, 8.2, 7.74], [7.13, 8.22, 10.49], [3.22, 1.56, 1.64], [3.49, 8.36, 0.48], [4.4, 3.43, 4.23], [8.71, 7.67, 5.01], [3.99, 7.79, 7.68], [2.41, 4.48, 6.18], [6.14, 6.38, 1.95]]}}, "density": {"method": "The volume that VASP's r²SCAN+rVV10 gave after the learned potential's quench.", "known_error": "It was 4% from the measured density (root mean square) in 45 oxide glasses and dense films.", "g_per_cm3": 5.34}, "thermal_conductivity": {"method": "Calculated by the harmonic theory of Allen and Feldman, in r²SCAN+rVV10 without spin, by our plane-wave PAW DFT code. That relaxed the cell's atoms again at its volume, to 0.003 eV/Å, and found its force constants by perturbation theory, at 500 eV and Γ. They were interpolated to 4×4×4 wavevectors, with the long-ranged forces of the Born charges. A mode's diffusivity sums its couplings to the others by the heat flux, and we gave that sum's delta function a Gaussian's standard deviation of 1 meV, which is four spacings of the lower half of the modes. The modes have Bose–Einstein statistics, and the structure is frozen at every temperature. Anharmonicity, the long free paths of sound waves, any electrons' heat and a film's interfaces are left out.", "known_error": "It usually reads low, and it failed its check on films. For about 55 bulk oxide glasses at room temperature, it gave a median 0.8 of the measured value, and 0.65 to 1.1 for eight in ten. About a quarter of those were measured as diffusivities, which we multiplied by our own heat capacities. For 19 oxide and nitride films the median was 0.8 too, but that range was 0.5 to 1.6, and it predicted the changes between one laboratory's films no better than assuming none. In–Zn and In–Ga–Zn oxides read 0.45 to 0.75, and no oxide of Hf or Zr could be checked. Other temperatures are nearly unchecked, and the cold values can be much lower still, as Si₃N₄'s was at 100 K.", "at_300_k_w_per_m_k": 0.589, "along_x_y_and_z_at_300_k_w_per_m_k": [0.668, 0.507, 0.594], "by_temperature_w_per_m_k": {"100 K": 0.366, "150 K": 0.458, "200 K": 0.517, "250 K": 0.559, "300 K": 0.589, "400 K": 0.63, "500 K": 0.653, "600 K": 0.668}}, "dielectric_response": {"method": "Perturbation theory in r²SCAN+rVV10 by our DFT code, on a shifted 2×2×2 mesh, with the ions' part from the harmonic modes at Γ. One soft mode can dominate that part in a cell.", "known_error": "These weren't themselves checked against measurements. In 356 oxide cells both constants were a median 2% above those of a method in VASP, whose static constant erred by about 25% against measured oxides. That one was 1.6 to 1.8 times too high for five of nine films with much La or Zr, and only 0.4 to 0.6 of the four highest measured constants, those of Nb₂O₅, SrTa₂O₆, LaLuO₃ and a bismuth borate.", "electronic_dielectric_constant": 3.57, "static_dielectric_constant": 14.4, "mean_born_charges_e": {"Ge": 3.34, "O": -1.91, "W": 5.53, "Zn": 2.23}}, "run_times": ["r²SCAN+rVV10 relaxation, perturbation theory with a field and Allen–Feldman sums in our DFT code (102 atoms): 589 s on 16 vCPUs (AMD EPYC)."]}